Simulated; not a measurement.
{"material": "amorphous Si₇₈B₁₄Ca₈ oxynitride with 78% N", "nominal_atomic_percent": {"B": 6.01, "Ca": 3.43, "N": 44.54, "O": 12.56, "Si": 33.46}, "how_its_cells_were_made": "The learned potential PET-MAD-S 1.6 cooled 6 melts of about 99 atoms (starting temperature 3900 to 4300 K) at 110 to 120 K/ps, with its pressure corrected to DFT's, to 45% of their starting temperature, and then to 300 K in a few ps. VASP, in r²SCAN+rVV10 without spin, then relaxed each glass's atoms and volume at 0 K. Springs kept the hot anions from pairing. So fast a quench leaves more disorder than a real glass has, and the composition may really crystallise or unmix.", "cell": "Number 4 of 6. One cell's values scatter about the glass's.", "atoms_in_the_cell": {"B": 6, "Ca": 4, "N": 44, "O": 13, "Si": 33}, "structure": {"method": "A learned potential's quench, last relaxed in r²SCAN+rVV10 by our DFT code.", "cubic_cell_side_angstrom": 10.343, "positions_angstrom": {"B": [[4.97, 5.74, 8.35], [5.72, 4.21, 10.15], [6.34, 10.21, 8.83], [8.32, 4.18, 5.35], [8.79, 9.84, 9.86], [1.57, 2.05, 0.61]], "Ca": [[6.45, 8.49, 0.5], [6.99, 5.27, 2.34], [5.69, 0.92, 4.32], [10.21, 3.54, 8.5]], "N": [[3.06, 7.32, 3.05], [1.29, 9.1, 2.48], [6.3, 0.56, 1.77], [3.63, 3.46, 5.53], [4.64, 4.94, 0.65], [4.05, 2.28, 0.98], [5.06, 9.2, 4.06], [3.69, 5.37, 7.73], [6.43, 3.02, 0.3], [4.01, 2.56, 8.23], [1.77, 3.63, 0.72], [5.0, 0.48, 8.96], [7.36, 4.35, 6.42], [5.9, 4.68, 8.82], [10.31, 1.85, 6.88], [4.93, 6.97, 9.27], [0.69, 3.33, 4.56], [1.46, 9.94, 7.56], [0.66, 1.35, 1.45], [3.56, 8.12, 7.25], [1.35, 8.84, 0.03], [2.2, 1.21, 9.87], [9.98, 0.11, 9.14], [8.96, 9.77, 1.12], [9.84, 8.18, 4.58], [7.12, 7.31, 4.84], [6.42, 9.05, 7.91], [9.02, 5.26, 4.68], [10.3, 6.09, 0.03], [8.46, 2.7, 5.21], [0.9, 5.69, 2.85], [9.67, 4.03, 2.08], [7.48, 0.31, 9.54], [7.69, 9.81, 3.82], [9.14, 2.59, 10.28], [2.03, 5.79, 5.4], [8.64, 8.24, 9.25], [8.81, 9.79, 6.68], [5.55, 2.9, 3.15], [2.36, 6.52, 0.57], [5.96, 6.46, 7.16], [10.31, 0.36, 4.52], [2.36, 9.02, 5.03], [3.3, 4.48, 3.07]], "O": [[8.52, 5.48, 8.6], [7.56, 6.32, 0.52], [5.7, 5.04, 4.5], [4.06, 8.21, 0.95], [4.35, 6.98, 5.18], [8.59, 1.7, 2.6], [3.91, 0.38, 6.39], [6.51, 7.57, 2.4], [7.8, 2.54, 8.17], [8.66, 7.16, 6.8], [6.07, 1.71, 6.49], [1.42, 6.82, 8.15], [1.77, 3.8, 7.12]], "Si": [[3.86, 1.64, 9.73], [1.94, 4.03, 5.48], [7.43, 2.64, 6.62], [10.22, 4.56, 3.61], [10.11, 1.99, 5.23], [2.77, 9.52, 6.6], [4.56, 3.88, 4.08], [8.79, 6.95, 5.16], [2.65, 6.56, 7.01], [8.99, 9.67, 4.95], [5.67, 2.11, 1.64], [6.52, 8.48, 3.7], [0.9, 9.21, 4.16], [0.63, 4.97, 1.26], [1.32, 10.18, 9.25], [4.77, 1.26, 7.43], [7.67, 2.09, 9.76], [1.22, 7.1, 9.77], [10.14, 0.31, 7.44], [3.44, 3.77, 7.27], [3.76, 8.24, 4.28], [7.88, 0.28, 2.26], [8.73, 6.58, 9.85], [5.82, 6.38, 5.42], [5.14, 7.91, 7.88], [2.39, 5.9, 3.62], [4.07, 6.6, 0.31], [8.15, 8.5, 7.63], [9.57, 2.42, 1.52], [0.33, 9.94, 1.34], [7.12, 5.26, 7.81], [2.47, 8.08, 1.6], [3.41, 3.87, 1.39]]}}, "density": {"method": "The volume that VASP's r²SCAN+rVV10 gave after the learned potential's quench.", "known_error": "It was 4% from the measured density (root mean square) in 45 oxide glasses and dense films.", "g_per_cm3": 2.97}, "thermal_conductivity": {"method": "Calculated by the harmonic theory of Allen and Feldman, in r²SCAN+rVV10 without spin, by our plane-wave PAW DFT code. That relaxed the cell's atoms again at its volume, to 0.003 eV/Å, and found its force constants by perturbation theory, at 500 eV and Γ. They were interpolated to 4×4×4 wavevectors, with the long-ranged forces of the Born charges. A mode's diffusivity sums its couplings to the others by the heat flux, and we gave that sum's delta function a Gaussian's standard deviation of 1.8 meV, which is four spacings of the lower half of the modes. The modes have Bose–Einstein statistics, and the structure is frozen at every temperature. Anharmonicity, the long free paths of sound waves, any electrons' heat and a film's interfaces are left out.", "known_error": "It usually reads low, and it failed its check on films. For about 55 bulk oxide glasses at room temperature, it gave a median 0.8 of the measured value, and 0.65 to 1.1 for eight in ten. About a quarter of those were measured as diffusivities, which we multiplied by our own heat capacities. For 19 oxide and nitride films the median was 0.8 too, but that range was 0.5 to 1.6, and it predicted the changes between one laboratory's films no better than assuming none. In–Zn and In–Ga–Zn oxides read 0.45 to 0.75, and no oxide of Hf or Zr could be checked. Other temperatures are nearly unchecked, and the cold values can be much lower still, as Si₃N₄'s was at 100 K.", "cautions": ["Some of these results are doubtful; see the notes after them."], "at_300_k_w_per_m_k": 1.25, "along_x_y_and_z_at_300_k_w_per_m_k": [1.27, 1.16, 1.31], "by_temperature_w_per_m_k": {"100 K": 0.463, "150 K": 0.744, "200 K": 0.961, "250 K": 1.12, "300 K": 1.25, "400 K": 1.42, "500 K": 1.52, "600 K": 1.59}, "notes_on_the_results": {"cautions": ["In this cell, halving or doubling the Gaussian changes the value at 100 K by 11%."]}}, "dielectric_response": {"method": "Perturbation theory in r²SCAN+rVV10 by our DFT code, on a shifted 2×2×2 mesh, with the ions' part from the harmonic modes at Γ. One soft mode can dominate that part in a cell.", "known_error": "These weren't themselves checked against measurements. In 356 oxide cells both constants were a median 2% above those of a method in VASP, whose static constant erred by about 25% against measured oxides. That one was 1.6 to 1.8 times too high for five of nine films with much La or Zr, and only 0.4 to 0.6 of the four highest measured constants, those of Nb₂O₅, SrTa₂O₆, LaLuO₃ and a bismuth borate.", "electronic_dielectric_constant": 3.79, "static_dielectric_constant": 8.77, "mean_born_charges_e": {"B": 2.08, "Ca": 2.51, "N": -2.37, "O": -2.02, "Si": 3.28}}, "run_times": ["r²SCAN+rVV10 relaxation, perturbation theory with a field and Allen–Feldman sums in our DFT code (100 atoms): 343 s on 16 vCPUs (AMD EPYC)."]}